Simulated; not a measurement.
{"formula": "Sc6Sb3As2Se", "space_group": "C2/m", "property": "electric field gradients and quadrupole couplings", "method": {"name": "r²SCAN", "program": "dft", "known_error": "In our tests on 74 crystals, 83 quadrupole couplings of various elements lay typically 10% from the measured ones, and within 25% four times in five, though small ones can be far off."}, "notes": ["The gradients are for atoms at rest. Vzz is the tensor's principal value of largest size. A coupling is the size of eQVzz/h, for the isotope's tabulated quadrupole moment Q (Stone, IAEA, INDC(NDS)-0833, 2021). A site's number counts its element's sites in the structure's order.", "Spin–orbit coupling is left out, which can move the gradients at and beside Sb. In our tests it moved some heavy elements' by next to nothing, and Bi's in Bi₂Se₃ by over half."], "caution": "Some of these results are doubtful; see the notes after them.", "values": {"sites": {"Sc1": {"Vzz_1e21_V_per_m2": 1.47, "asymmetry": 0.04, "isotope": "45Sc", "quadrupole_coupling_size_MHz": 7.8, "highest_NQR_line_MHz": 1.67}, "Sc2": {"Vzz_1e21_V_per_m2": 0.08, "asymmetry": 0.1, "isotope": "45Sc", "quadrupole_coupling_size_MHz": 0.422, "highest_NQR_line_MHz": 0.09}, "Sc3": {"Vzz_1e21_V_per_m2": -1.44, "asymmetry": 0.11, "isotope": "45Sc", "quadrupole_coupling_size_MHz": 7.67, "highest_NQR_line_MHz": 1.64}, "Sb1": {"Vzz_1e21_V_per_m2": 2.06, "asymmetry": 0.57, "isotope": "121Sb", "quadrupole_coupling_size_MHz": 27.1, "highest_NQR_line_MHz": 7.69}, "Sb2": {"Vzz_1e21_V_per_m2": -1.15, "asymmetry": 0.69, "isotope": "121Sb", "quadrupole_coupling_size_MHz": 15.1, "highest_NQR_line_MHz": 4.21}, "As": {"Vzz_1e21_V_per_m2": -0.56, "asymmetry": 0.06, "Vzz_axis": "at 48° to its shortest bond (to Sc)", "isotope": "75As", "quadrupole_coupling_size_MHz": 4.18, "highest_NQR_line_MHz": 2.09}, "Se": {"Vzz_1e21_V_per_m2": -2.02, "asymmetry": 0.28}}}, "structure": {"cell": {"a": 17.549, "b": 3.997, "c": 8.059, "beta": 103.87}, "sites": [["Sc", "4i", 0.1659, 0, 0.5971], ["Sc", "4i", 0.1718, 0, 0.0719], ["Sc", "4i", 0.4941, 0, 0.253], ["Sb", "2a", 0, 0, 0], ["Sb", "4i", 0.3353, 0, 0.6668], ["As", "4i", 0.3334, 0, 0.1676], ["Se", "2c", 0, 0, 0.5]], "relaxed_in": "r²SCAN", "starting_structure": "a calculated one from the Alexandria database"}, "ground_state": {"method": "r²SCAN", "program": "dft", "energy_above_hull_meV_per_atom": 27, "magnetic_order": "none"}, "notes_on_the_results": {"notes": ["At As, a coarser mesh of k-points changes the gradient by 12%.", "By Löwdin's projections, As's p orbital along the axis of Vzz holds 1.40 electrons, and the two across it 1.40 each on average. These counts move charge from anions to cations, so they compare only between sites with like neighbours, and to about 0.03 electron. In our tests an imbalance of under 0.2 electron followed the gradient poorly.", "At Sc1, Sc2, Sc3, Sb1, Sb2 and Se, a coarser mesh of k-points may change the gradient by up to a quarter, or by 0.04 × 10²¹ V/m² where it is small."]}, "run_times": {"this_property": ["r²SCAN single point with electric field gradients, 2 runs (12 atoms): 25 s (405 k-points) and 28 s (756 k-points) on 16 vCPUs.", "r²SCAN single point (12 atoms, 405 k-points): 24 s on 16 vCPUs (AMD EPYC).", "Together these used 21 vCPU-minutes."]}}